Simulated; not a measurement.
{"formula": "CaAuAl", "space_group": "Pnma", "property": "surface energy and work function", "of": {"face": "(1 0 1)", "termination": "CaAu, with Ca at 0.15 Å beneath it as cut"}, "method": {"name": "r²SCAN on a slab", "program": "dft", "known_error": "In our r²SCAN tests, work functions were 0.2 eV too low on average and up to 0.7 (37 faces of 16 crystals), and five elements' mean surface energies within 21% of measurement; compounds' are untested."}, "notes": ["The surface stress is rough: in our test on one face of a metal, it went from 0.8 to 1.9 N/m with the mesh and the thickness.", "The cut breaks 12.5 Ca–Al (3.28 to 3.43 Å), 12.5 Ca–Au (3.05 to 3.22 Å), 8.3 Ca–Ca (3.61 Å) and 4.2 Au–Al (2.67 Å) bonds per nm², for the two new faces together.", "The slab is bare and stoichiometric. A learned potential (PET-OMat) chose its cut and starting positions, from which r²SCAN relaxed it. A reconstruction may have been missed, and no other thickness was tried.", "The values leave out spin–orbit coupling."], "structure": {"cell": {"a": 7.286, "b": 4.511, "c": 7.758}, "sites": [["Ca", "4c", 0.0164, 0.25, 0.1808], ["Au", "4c", 0.2909, 0.25, 0.8839], ["Al", "4c", 0.1513, 0.25, 0.5662]], "relaxed_in": "r²SCAN", "starting_structure": "a calculated one from the Materials Project", "slab": {"atoms": 24, "thickness_A": 10.6, "surface_cell": {"a": 4.51, "b": 10.64, "gamma": 90.0}}}, "values": {"surface_energy_J_per_m2": 0.78, "work_function_eV": 2.75, "tensile_surface_stress_averaged_over_directions_N_per_m": 0.7, "outer_atoms_move_out_from_slab_middle_A": {"Au": -0.31, "Ca": 0.01}}, "ground_state": {"method": "r²SCAN", "program": "dft", "energy_above_hull_meV_per_atom": 0, "magnetic_order": "none"}, "run_times": {"this_property": ["The learned potential PET-OMat, first guess at the structure, which DFT may not use (12 atoms): 15 s on 4 vCPUs (AMD EPYC).", "The learned potential PET-OMat, screening and relaxations of candidate slabs, 3 runs (at most 112 atoms): from 55 s (1 face) to 3.2 min (14 faces) on 16 vCPUs, summing to 5.2 min.", "r²SCAN relaxation in a fixed cell, 3 runs (24 atoms, cell with vacuum, 5 steps): from 25 s (32 k-points) to 46 s (40 k-points) on 16 vCPUs (AMD EPYC), summing to 1.8 min.", "r²SCAN single point, 6 runs: from 12 s (12 atoms, 756 k-points) to 68 s (24 atoms, 96 k-points, cell with vacuum) on 16 vCPUs (AMD EPYC), summing to 3.0 min.", "Together these used 2.7 vCPU-hours.", "These runs were for 3 cuts of its faces together."]}}